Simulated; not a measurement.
{"formula": "Ti2V3B6", "space_group": "Cmmm", "property": "electric field gradients and quadrupole couplings", "method": {"name": "r²SCAN", "program": "dft", "known_error": "In our tests on 74 crystals, 83 quadrupole couplings of various elements lay typically 10% from the measured ones, and within 25% four times in five, though small ones can be far off."}, "notes": ["The gradients are for atoms at rest. Vzz is the tensor's principal value of largest size. A coupling is the size of eQVzz/h, for the isotope's tabulated quadrupole moment Q (Stone, IAEA, INDC(NDS)-0833, 2021). A site's number counts its element's sites in the structure's order."], "caution": "Some of these results are doubtful; see the notes after them.", "values": {"sites": {"Ti": {"Vzz_1e21_V_per_m2": -0.83, "asymmetry": 0.42, "isotope": "49Ti", "quadrupole_coupling_size_MHz": 4.96, "highest_NQR_line_MHz": 1.04}, "V1": {"Vzz_1e21_V_per_m2": -3.36, "asymmetry": 0.97, "isotope": "51V", "quadrupole_coupling_size_MHz": 4.23, "highest_NQR_line_MHz": 0.815}, "V2": {"Vzz_1e21_V_per_m2": 1.46, "asymmetry": 0.13, "isotope": "51V", "quadrupole_coupling_size_MHz": 1.83, "highest_NQR_line_MHz": 0.392}, "B1": {"Vzz_1e21_V_per_m2": 0.11, "asymmetry": 0.23, "Vzz_axis": "along a", "isotope": "11B", "quadrupole_coupling_size_MHz": 0.105, "highest_NQR_line_MHz": 0.053}, "B2": {"Vzz_1e21_V_per_m2": -0.24, "asymmetry": 0.54, "Vzz_axis": "along a", "isotope": "11B", "quadrupole_coupling_size_MHz": 0.24, "highest_NQR_line_MHz": 0.126}, "B3": {"Vzz_1e21_V_per_m2": -0.37, "asymmetry": 0.75, "Vzz_axis": "along b (towards a neighbouring B)", "isotope": "11B", "quadrupole_coupling_size_MHz": 0.365, "highest_NQR_line_MHz": 0.199}}}, "structure": {"cell": {"a": 2.993, "b": 21.623, "c": 3.111}, "sites": [["Ti", "4i", 0, 0.3833, 0], ["V", "2a", 0, 0, 0], ["V", "4j", 0, 0.196, 0.5], ["B", "4i", 0, 0.2727, 0], ["B", "4j", 0, 0.082, 0.5], ["B", "4j", 0, 0.4602, 0.5]], "relaxed_in": "r²SCAN", "starting_structure": "a calculated one from the Open Quantum Materials Database"}, "ground_state": {"method": "r²SCAN", "program": "dft", "energy_above_hull_meV_per_atom": 62, "magnetic_order": "none"}, "notes_on_the_results": {"notes": ["By Löwdin's projections, B1's p orbital along the axis of Vzz holds 0.86 electrons, and the two across it 0.95 each on average; B2's p orbital along the axis of Vzz holds 0.87 electrons, and the two across it 0.94 each on average; B3's p orbital along the axis of Vzz holds 0.89 electrons, and the two across it 0.89 each on average. These counts move charge from anions to cations, so they compare only between sites with like neighbours, and to about 0.03 electron. In our tests an imbalance of under 0.2 electron followed the gradient poorly.", "At Ti, V1 and V2, a coarser mesh of k-points may change the gradient by up to a quarter, or by 0.04 × 10²¹ V/m² where it is small.", "Where the asymmetry is near 1, Vzz's sign and axis say little."]}, "run_times": {"this_property": ["r²SCAN single point with electric field gradients, 2 runs (11 atoms): 6 s (1,040 k-points) and 14 s (2,520 k-points) on 16 vCPUs (AMD EPYC).", "r²SCAN single point (11 atoms, 1,040 k-points): 8 s on 16 vCPUs (AMD EPYC).", "Together these used 7.5 vCPU-minutes."]}}